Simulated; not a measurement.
{"title": "N₂H₄(g) → N₂H₃* + H*, at two bonded surface atoms (bare Al and bare N) on AlN(11-20)", "sort": "dissociative adsorption", "process": "epitaxy on AlN from the vapour, or its doping, pretreatment or contamination", "equation": "N₂H₄(g) → N₂H₃* + H*", "surface": "AlN(11-20): the unreconstructed a-plane. It is clean. The site is two bonded surface atoms (Al and N), which are bare. In the equation, * marks a group on the surface.", "molecules": ["hydrazine"], "series": [{"series": "dissociative adsorption, as the reaction changes (crystal: AlN; face: (11-20); cover of the other sites: none; at two bonded surface atoms (bare Al and bare N))", "what_changes": "the reaction", "here": "N₂H₄(g) → N₂H₃* + H*"}, {"series": "dissociative adsorption, as the crystal changes (reaction: N₂H₄(g) → N₂H₃* + H*; face: (11-20); cover of the other sites: none; site: two bonded surface atoms)", "what_changes": "the crystal", "here": "AlN, at two bonded surface atoms (bare Al and bare N)"}, {"series": "dissociative adsorption, as the face changes (reaction: N₂H₄(g) → N₂H₃* + H*; crystal: AlN; cover of the other sites: none)", "what_changes": "the face", "here": "(11-20), at two bonded surface atoms (bare Al and bare N)"}], "method": {"slab": "The slab has 5 atomic layers, and was built at the bulk's r²SCAN+rVV10 lattice constants. Its lowest layer is held, as is the underside's ending of H. The top's reconstruction and cover were chosen, and weren't tested against others. For this record DFT relaxed all but the 32 held atoms of the slab's 96 (Al₄₀N₄₀H₁₆), in a periodic cell of 10.75 by 9.95 Å at 90° (1.07 nm²) that is 22.5 Å high. Any DFT that went into making the slab beforehand, as for its lattice constants, was done in our DFT code, another plane-wave PAW code.", "dft": "Plane-wave PAW DFT in VASP 6.6.1, with a cutoff of 500 eV, a 2×2 mesh of k-points shifted from Γ by 0.5 and 0.5 of a step, Gaussian smearing of 0.02 eV and a dipole correction. Each gas is one molecule in a box, at the same cutoff. The PAW datasets are VASP's Al, H_GW and N_GW_new, whose projectors are applied in real space on slabs. Structures were converged on r²SCAN+rVV10's own forces, to 0.03 eV/Å unless a doubt says otherwise, by our optimiser, in which a learned potential only chooses the next point. Each energy is then a single point from a fresh start, with its total moment held at a whole number. Where a closed shell on a slab had orbitals that polarise easily, or a narrow gap, a start with opposed moments was tried too, and a triplet if that won, if the gap was narrow or, in r²SCAN+rVV10, if one atom had filled and empty levels close together. A molecule with a small gap was tried at other total moments. Other methods began from r²SCAN+rVV10's moments, and on a slab kept an open shell's total. The lowest state is given, and that search can miss a lower one. The values in HSE06-D3(BJ), rev-vdW-DF2 and RPBE are such single points on r²SCAN+rVV10's structures, and not those methods' own minima or saddles. RPBE has no dispersion term, so can put a state that dispersion binds, as it does a large adsorbed molecule, far too high. Short launches in RPBE start each run, seed its spins, and print the charges of r²SCAN+rVV10's orbitals, which they then hold still. Their energies and forces, of which VASP can warn, aren't used.", "search": "Paths were searched with the potential PET-MAD (PET-MAD-S 1.6, learned from r²SCAN without spin), with D3(BJ) added. From 2 choices of reacting atoms it relaxed 109 poses with the bonds half made, tried to climb from 17 of them to saddles, and drove the bonds from 10 other starts, and found 20 paths, repeats included. The choices were of these sorts: N₂H₃ goes to the Al atom and H to the N atom; N₂H₃ goes to the N atom and H to the Al atom. 3 of the lowest paths were then tried in DFT. The record gives one that runs downhill from the gas if there is one, and otherwise the lowest, preferring those without side reactions. Each saddle has a negative curvature in DFT, and was followed down on both sides. A lower path, or another reaction altogether, may exist. Any barrier between the gas and the path's start wasn't searched for in DFT.", "zero_point_terms": "They are harmonic, from the vibrations of 12 atoms at and around the reacting bonds, with all the others held. Each is for r²SCAN+rVV10's own states, and needn't suit a method whose value is between others. DFT's are from central differences of 0.03 Å, which soften the turning of an X–H, so that a free H₂'s or HF's reads up to about 200i cm⁻¹. "}, "known_errors": ["This sort of step missed our check against measurements. Against 3 measured activation energies of hydrides' and HCl's sticking on Si(001) and Ge(001), with zero-point terms added and the lowest of our mechanisms for each, r²SCAN+rVV10 was off by 0.33 eV on average (98% of their mean size), and too low in each. On the same structures the error was 0.26 eV (77%) in HSE06-D3(BJ), 0.21 eV (62%) in rev-vdW-DF2, 0.19 eV (57%) in RPBE. An apparent activation energy of sticking is only a rough measure of the saddle's energy from the gas. These checks, and any counts of repeated searches, are from calculations in our DFT code, another code. On our DFT code's structures for 81 cases, VASP's barriers and energies differed from that code's by a mean 0.016 eV in r²SCAN+rVV10 (1.4% of their mean size), by 0.009 eV or less in HSE06-D3(BJ) and RPBE (under 1%), and by 0.031 eV in rev-vdW-DF2 (3%). In the 38 quickest of 64 cases that were repeated whole, r²SCAN+rVV10's values differed by a median 0.013 eV (1%). But three of those searches ended with another path or site, and had values up to fourfold, or 1.5 eV, apart.", "In 94 random steps of this kind, a second search with two to four times the tries found a path more than 0.1 eV lower, or one with no barrier, in 6, where barriers averaged 1.0 eV. Six slower ones hadn't ended, and neither search can find a mechanism that wasn't among its routes.", "In our DFT code, a finer k-mesh moved barriers and reaction energies by under 0.01 eV on average (under 1%), and by 0.17 eV at most.", "Energies are electronic ones, extrapolated to no smearing, with no zero-point, thermal or entropy terms and no spin–orbit coupling. They hold for this slab and coverage, and the slab's size wasn't varied for this case."], "reacting_bonds": {"site_and_mechanism": "N₂H₃ goes to the Al atom and H to the N atom", "bonds_to_form": ["N98–Al10", "H99–N7"], "bonds_to_break": ["N98–H99"]}, "outcome": "One saddle was found on the path.", "values": [{"quantity": "barrier", "definition": "The energy of the saddle less that of the adsorbed complex. The path itself starts 0.39 eV above the latter, and no barrier between those two was calculated.", "eV": {"r²SCAN+rVV10": 1.73, "HSE06-D3(BJ)": 1.75, "rev-vdW-DF2": 1.69, "RPBE": 1.49}, "agreement": "The slab's 3 methods with dispersion span 0.06 eV, or 3% of r²SCAN+rVV10's value.", "zero_point_term_to_add_eV": {"r²SCAN+rVV10": -0.08}}, {"quantity": "saddle's energy from the gas", "definition": "The energy of the saddle less that of the reactants apart. It's negative where the saddle lies below the gas's level.", "eV": {"r²SCAN+rVV10": -0.83, "HSE06-D3(BJ)": -0.74, "rev-vdW-DF2": -0.73, "RPBE": -0.04}, "agreement": "The slab's 3 methods with dispersion agree on the sign, and span 0.10 eV, or 12% of r²SCAN+rVV10's value. RPBE, without dispersion, has the same sign as r²SCAN+rVV10.", "zero_point_term_to_add_eV": {"r²SCAN+rVV10": -0.03}}, {"quantity": "reverse barrier", "definition": "The energy of the saddle less that of the path's end.", "eV": {"r²SCAN+rVV10": 1.24, "HSE06-D3(BJ)": 1.28, "rev-vdW-DF2": 1.15, "RPBE": 1.13}, "agreement": "The slab's 3 methods with dispersion span 0.13 eV, or 10% of r²SCAN+rVV10's value.", "zero_point_term_to_add_eV": {"r²SCAN+rVV10": -0.09}}, {"quantity": "adsorption energy", "definition": "The energy of the adsorbed complex less that of the reactants apart. It's negative where the gas binds, before it reacts. Only places near the reacting sites were searched.", "eV": {"r²SCAN+rVV10": -2.56, "HSE06-D3(BJ)": -2.49, "rev-vdW-DF2": -2.42, "RPBE": -1.53}, "agreement": "The slab's 3 methods with dispersion agree on the sign, and span 0.14 eV, or 5% of r²SCAN+rVV10's value. RPBE, without dispersion, has the same sign as r²SCAN+rVV10.", "zero_point_term_to_add_eV": {"r²SCAN+rVV10": 0.05}}, {"quantity": "reaction energy", "definition": "The energy of the path's end less that of the reactants apart. It's negative where the step releases energy. The product is the minimum in which this path ends, and may not be the lowest.", "eV": {"r²SCAN+rVV10": -2.07, "HSE06-D3(BJ)": -2.02, "rev-vdW-DF2": -1.89, "RPBE": -1.17}, "agreement": "The slab's 3 methods with dispersion agree on the sign, and span 0.18 eV, or 9% of r²SCAN+rVV10's value. RPBE, without dispersion, has the same sign as r²SCAN+rVV10.", "zero_point_term_to_add_eV": {"r²SCAN+rVV10": 0.06}}, {"quantity": "reaction energy to the lowest product found", "definition": "The same equation's energy, to the lowest product of a separate search over sites and conformers, which a learned potential proposed and DFT relaxed. No path to that product was calculated. This case's series take this value. Its route or site, before it relaxed: N₂H₃ goes to the Al atom and H to the N atom. In it N7 is bonded to H99, Al5, Al25 and Al10; Al10 is bonded to N12, N24, N98 and N7; N98 is bonded to H100, N97 and Al10; H99 is bonded to N7. It's also held by Al6–N97.", "eV": {"r²SCAN+rVV10": -2.52, "HSE06-D3(BJ)": -2.46, "rev-vdW-DF2": -2.37, "RPBE": -1.51}, "agreement": "The slab's 3 methods with dispersion agree on the sign, and span 0.15 eV, or 6% of r²SCAN+rVV10's value. RPBE, without dispersion, has the same sign as r²SCAN+rVV10."}], "rate_constants": {"about": "log₁₀ of rates in s⁻¹ over one saddle at one site, by harmonic transition-state theory. Each takes its method's energies, and r²SCAN+rVV10's quantum vibrations of the atoms that the zero-point terms cover, with those under 50 cm⁻¹ raised to that. The spread is that of the methods with dispersion. It isn't the whole error, since tunnelling, other paths, anharmonic motion and the other atoms' entropy are left out. None is given where a barrier is too low for the theory, or from a molecule that the method binds by under 3kT. They haven't been checked against measurements, and aren't rates of growth or etching.", "tables": [{"of": "From the gas over the saddle. It's for a free site and an ideal gas at 1 Torr, and holds while adsorbed molecules mostly desorb again. None is given where they would mostly fill the site.", "rates": [{"celsius": 1100, "log10_per_second": {"r²SCAN+rVV10": 4.5, "HSE06-D3(BJ)": 4.2, "rev-vdW-DF2": 4.1, "RPBE": 1.6}, "spread_in_decades": 0.4}, {"celsius": 1350, "log10_per_second": {"r²SCAN+rVV10": 4.1, "HSE06-D3(BJ)": 3.9, "rev-vdW-DF2": 3.8, "RPBE": 1.7}, "spread_in_decades": 0.3}, {"celsius": 1600, "log10_per_second": {"r²SCAN+rVV10": 3.9, "HSE06-D3(BJ)": 3.6, "rev-vdW-DF2": 3.6, "RPBE": 1.8}, "spread_in_decades": 0.3}]}, {"of": "From the adsorbed complex over the saddle. The molecule can desorb instead, so this doesn't rank gases by how readily they react.", "rates": [{"celsius": 1100, "log10_per_second": {"r²SCAN+rVV10": 7.8, "HSE06-D3(BJ)": 7.7, "rev-vdW-DF2": 8.0, "RPBE": 8.7}, "spread_in_decades": 0.3}, {"celsius": 1350, "log10_per_second": {"r²SCAN+rVV10": 8.8, "HSE06-D3(BJ)": 8.7, "rev-vdW-DF2": 8.9, "RPBE": 9.5}, "spread_in_decades": 0.2}, {"celsius": 1600, "log10_per_second": {"r²SCAN+rVV10": 9.5, "HSE06-D3(BJ)": 9.5, "rev-vdW-DF2": 9.6, "RPBE": 10.1}, "spread_in_decades": 0.1}]}, {"of": "Backwards from the path's end over the saddle.", "rates": [{"celsius": 1100, "log10_per_second": {"r²SCAN+rVV10": 8.9, "HSE06-D3(BJ)": 8.8, "rev-vdW-DF2": 9.3, "RPBE": 9.3}, "spread_in_decades": 0.5}, {"celsius": 1350, "log10_per_second": {"r²SCAN+rVV10": 9.6, "HSE06-D3(BJ)": 9.5, "rev-vdW-DF2": 9.9, "RPBE": 9.9}, "spread_in_decades": 0.4}, {"celsius": 1600, "log10_per_second": {"r²SCAN+rVV10": 10.1, "HSE06-D3(BJ)": 10.0, "rev-vdW-DF2": 10.3, "RPBE": 10.4}, "spread_in_decades": 0.3}]}]}, "notes": ["HSE06-D3(BJ)'s exact exchange is on VASP's coarser grid (PRECFOCK = Fast). "], "states": {"about": "All of these are r²SCAN+rVV10's, unless a key names another method. An atom's number is its place in the cell, and a bonded neighbour is any atom within about 1.3 times the sum of the covalent radii, which at a saddle can be a mere contact. Energies count from the surface before the step, with any arriving gas far away. An imaginary wavenumber is from DFT's curvature along a direction that the optimiser's model gave, so its size is roughly a lower limit. Stiff vibrations are the harmonic ones above 1300 cm⁻¹, of the atoms around the reacting bonds alone. A slab's gap and edges are those of the whole thin slab at its k-points, surface states and underside included, so they aren't the material's own. Those points omit Γ, so they can overstate even the slab's gap, and serve only to compare states. Where a molecule has no bound empty level, its LUMO is a state of its box. The dipole is the whole cell's, and is positive where its positive end is on top. Bader's charges are from VASP's smooth valence density, in basins that critic2 found, and in tests lay up to 0.23 e from those of our DFT code (about 6% of Si's, and 10% of H's). ", "in_order": [{"state": "the surface before the step", "is": "a minimum", "bonded_neighbours_Å": {"N7": "Al5 1.78, Al10 1.79, Al25 1.85", "Al10": "N12 1.78, N7 1.79, N24 1.85"}, "bader_charges_e": {"N7": -2.34, "Al10": 2.34}, "gap_eV": {"r²SCAN+rVV10": 4.03, "HSE06-D3(BJ)": 4.75}, "band_edges_from_the_vacuum_eV": {"r²SCAN+rVV10": {"highest_filled": -6.06, "lowest_empty": -2.03}, "HSE06-D3(BJ)": {"highest_filled": -6.55, "lowest_empty": -1.8}}, "dipole_e_Å": 0.78}, {"state": "the arriving gas", "is": "a molecule of N₂H₄", "lengths_Å": {"N98–H99": 1.01}, "stiff_vibrations_per_cm": [1331, 1667, 1681, 3417, 3431, 3526, 3533], "bonded_neighbours_Å": {"N98": "H99 1.01, H100 1.02, N97 1.44", "H99": "N98 1.01"}, "bader_charges_e": {"N98": -0.8, "H99": 0.41}, "homo_lumo_gap_eV": {"r²SCAN+rVV10": 5.73, "HSE06-D3(BJ)": 6.29}}, {"state": "the adsorbed complex", "is": "a minimum off the path, the lowest that was found with the gas whole, which may lie at another site", "energy_eV": -2.56, "lengths_Å": {"N98–H99": 1.02, "N98–Al10": 2.14, "N97–Al6": 2.15}, "bonded_neighbours_Å": {"Al6": "N8 1.82, N3 1.84, N20 1.89, N97 2.15", "Al10": "N12 1.83, N7 1.84, N24 1.89, N98 2.14", "N97": "H101 1.02, H102 1.08, N98 1.48, Al6 2.15", "N98": "H99 1.02, H100 1.08, N97 1.48, Al10 2.14", "H99": "N98 1.02"}, "bader_charges_e": {"Al6": 2.39, "Al10": 2.4, "N97": -1.03, "N98": -1.03, "H99": 0.45, "sum over the atoms from the gas": -0.14}, "gap_eV": {"r²SCAN+rVV10": 3.82, "HSE06-D3(BJ)": 4.48}, "dipole_e_Å": 1.37, "other_bonds_since_the_reactants": "Al6–N97 formed"}, {"state": "the path's start", "is": "a minimum", "energy_eV": -2.17, "lengths_Å": {"N98–Al10": 1.99, "H99–N7": 3.65, "N98–H99": 1.02}}, {"state": "the saddle", "is": "a saddle", "energy_eV": -0.83, "lengths_Å": {"N98–Al10": 2.07, "H99–N7": 1.41, "N98–H99": 1.22}, "angles_deg": {"H99–N98–Al10": 65, "N98–H99–N7": 131}, "imaginary_wavenumber_per_cm": 1209, "stiff_vibrations_per_cm": [1334, 1597, 1637, 1789, 3386, 3449, 3496], "bonded_neighbours_Å": {"N7": "Al25 1.81, Al5 1.82, Al10 1.87", "Al10": "N12 1.81, N7 1.87, N24 1.88, N98 2.07, H99 1.92", "N98": "H100 1.02, H99 1.22, N97 1.45, Al10 2.07", "H99": "N98 1.22, Al10 1.92"}, "bader_charges_e": {"N7": -2.22, "Al10": 2.4, "N98": -1.03, "H99": 0.47, "sum over the atoms from the gas": -0.17}, "gap_eV": {"r²SCAN+rVV10": 3.8, "HSE06-D3(BJ)": 4.48}, "dipole_e_Å": 1.41, "other_bonds_since_the_reactants": "Al5–N97 formed"}, {"state": "the path's end", "is": "a minimum", "energy_eV": -2.07, "lengths_Å": {"N98–Al10": 1.88, "H99–N7": 1.02, "N98–H99": 2.51}, "stiff_vibrations_per_cm": [1414, 1589, 3370, 3427, 3451, 3501], "bonded_neighbours_Å": {"N7": "H99 1.02, Al25 1.84, Al5 1.87, Al10 1.92", "Al10": "N12 1.82, N98 1.88, N7 1.92, N24 1.93", "N98": "H100 1.01, N97 1.47, Al10 1.88", "H99": "N7 1.02"}, "bader_charges_e": {"N7": -2.02, "Al10": 2.41, "N98": -1.1, "H99": 0.4, "sum over the atoms from the gas": -0.41}, "gap_eV": {"r²SCAN+rVV10": 3.55, "HSE06-D3(BJ)": 4.35}, "dipole_e_Å": 1.17, "other_bonds_since_the_reactants": "Al5–N97 formed"}]}, "structures": {"about": "Positions in Å of the reacting groups and the atoms that hold them, with the vacuum along +z. The slab is periodic in its plane, so two bonded atoms may be printed a cell apart. The minima and saddles are r²SCAN+rVV10's.", "the path's start": "Al5 4.64 2.60 13.31; N7 4.50 4.37 13.49; Al10 6.20 5.04 13.50; N12 6.28 6.86 13.48; N24 7.17 4.39 11.98; Al25 3.60 4.98 12.01; N97 7.26 3.39 15.79; N98 7.37 4.63 15.06; H99 7.21 5.39 15.71; H100 8.33 4.73 14.66; H101 7.01 2.67 15.10; H102 8.18 3.17 16.18", "the saddle": "Al5 4.64 2.60 13.46; N7 4.42 4.40 13.41; Al10 6.18 5.01 13.47; N12 6.27 6.82 13.50; N24 7.16 4.38 11.99; Al25 3.55 5.00 11.94; N97 5.30 3.03 15.62; N98 5.76 4.39 15.39; H99 4.78 4.72 14.74; H100 6.07 4.83 16.26; H101 6.09 2.40 15.61; H102 4.79 2.98 16.50", "the path's end": "Al5 4.69 2.56 13.50; N7 4.41 4.41 13.37; Al10 6.22 5.01 13.60; N12 6.27 6.83 13.49; N24 7.12 4.38 12.01; Al25 3.53 5.02 11.88; N97 5.31 3.04 15.50; N98 6.19 4.20 15.29; H99 3.98 4.72 14.24; H100 6.99 4.10 15.91; H101 5.88 2.22 15.67; H102 4.73 3.21 16.32"}, "run_times": ["relaxations with the learned potential PET-MAD and D3(BJ) (96 atoms): 29 s on 8 vCPUs (Intel Xeon).", "search for the step's paths with the learned potential PET-MAD and D3(BJ) (102 atoms): 1,792 s on 16 vCPUs (Intel Xeon).", "r²SCAN+rVV10 relaxation in VASP, with the learned potential PET-MAD choosing the steps, 4 runs (96 to 102 atoms): 294 to 428 s each on 32 vCPUs (AMD EPYC).", "r²SCAN+rVV10 single point in VASP, after a rough start in RPBE, 7 runs (96 to 102 atoms): 190 to 316 s each on 32 vCPUs (AMD EPYC).", "r²SCAN+rVV10 relaxation of a molecule in VASP, with the learned potential PET-MAD choosing the steps (6 atoms): 156 s on 8 vCPUs (AMD EPYC).", "r²SCAN+rVV10 single point of a molecule in VASP, after a rough start in RPBE (6 atoms): 120 s on 8 vCPUs (AMD EPYC).", "r²SCAN+rVV10 search for saddles and their ends in VASP, with the learned potential PET-MAD choosing the steps (102 atoms): 4,205 s on 32 vCPUs (AMD EPYC).", "rev-vdW-DF2 single point of a molecule in VASP, after a rough start in RPBE (6 atoms): 33 s on 8 vCPUs (AMD EPYC).", "RPBE single point of a molecule in VASP, after a rough start in RPBE (6 atoms): 25 s on 8 vCPUs (AMD EPYC).", "HSE06-D3(BJ) single point of a molecule in VASP, after a rough start in RPBE (6 atoms): 34 s on 8 vCPUs (AMD EPYC).", "rev-vdW-DF2 single point in VASP, after a rough start in RPBE, 5 runs (96 to 102 atoms): 212 to 355 s each on 16 vCPUs (AMD EPYC, Intel Xeon).", "RPBE single point in VASP, after a rough start in RPBE, 5 runs (96 to 102 atoms): 145 to 270 s each on 16 vCPUs (AMD EPYC, Intel Xeon).", "HSE06-D3(BJ) single point in VASP, after a rough start in RPBE, 5 runs (96 to 102 atoms): 965 to 1,837 s each on 32 vCPUs (AMD EPYC, Intel Xeon).", "r²SCAN+rVV10 force constants by finite differences in VASP, 4 runs (96 to 102 atoms): 2,882 to 7,077 s each on 32 vCPUs (AMD EPYC, Intel Xeon).", "r²SCAN+rVV10 force constants by finite differences in VASP (6 atoms): 893 s on 8 vCPUs (AMD EPYC).", "search for the lowest product with the learned potential PET-MAD and D3(BJ) (102 atoms): 272 s on 16 vCPUs (Intel Xeon)."]}